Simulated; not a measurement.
{"formula": "RbThBS4", "space_group": "P2_1/m", "property": "orbital make-up of the electronic states", "method": {"name": "r²SCAN, with Löwdin's projections of the states", "program": "our DFT code", "known_error": "In our tests on 61 crystals, our DFT code and VASP agreed within 0.05 eV on a centre and 1 point on a share nine times in ten, but another choice of orbitals often changes a share by 10 to 60% of itself, and typically moves a centre by 0.1 eV, or by 0.3 for an early metal's d and 0.7 for a metal's p."}, "notes": ["Our DFT code projects the states on free atoms' orbitals, made orthogonal by Löwdin's method, and our own script averages over energy, so counts and shares are approximate.", "A shell's centre is the mean energy of the middle 80% of its filled states, over all its element's atoms, and its marks are the means around their 10% and 90% points. Its count includes its share of the bonds, so a formally empty shell has one too.", "Energies are from the valence-band top, and states are counted down to −12 eV, or −17 for Rb 4p, Th 6d, B 2p and S 3p. A shell may have gaps between its marks, so its centre is a mean and needn't be a level. Weight in a distant band can pull a mark far out, and the centre too.", "The shares of the highest filled and the lowest empty state are means over any states that are degenerate with them. Those within 0.3 eV can differ, since a flatter band nearby can outweigh that state.", "In reality the 5f states of Th are much changed by spin–orbit coupling and by correlation, which are left out, so their figures are only a rough guide.", "The rest of the states lies in shells that aren't named, such as most elements' outer s, or in no orbital, as between the atoms. Most metals' empty p shells aren't projected on, so their neighbours' counts and shares take in part of that weight.", "The d shell of Th is wide enough to take in part of the neighbours' states, so its weight in the filled states can be too high.", "The f shell of Th is empty in the free atom, so its count is mixed in from other states, and its weight in the filled states depends much on the projection.", "r²SCAN puts the empty f levels of Th too low, so their share of the lowest empty states can be too high.", "These states are calculated without spin–orbit coupling, which would split Rb 4p, Th 5f and Th 6d.", "The remaining notes are on the crystal's structure and ground state.", "The gap in r²SCAN is typically 20 to 30% too narrow, by our tests."], "structure": {"cell": {"a": 6.159, "b": 6.425, "c": 9.112, "beta": 109.33}, "sites": [["Rb", "2e", 0.2228, 0.25, 0.4353], ["Th", "2e", 0.2609, 0.25, 0.9484], ["B", "2e", 0.6969, 0.25, 0.825], ["S", "2e", 0.8784, 0.25, 0.0491], ["S", "2e", 0.8769, 0.25, 0.688], ["S", "4f", 0.5018, 0.5074, 0.2119]], "relaxed_in": "r²SCAN", "starting_structure": "a calculated one from the Alexandria database"}, "values": {"filled_shells": {"Rb 4p": {"electrons_per_atom": 6.0, "centre_eV": -10.26, "lower_mark_eV": -10.3, "upper_mark_eV": -10.2}, "Th 6d": {"electrons_per_atom": 2.2, "centre_eV": null, "lower_mark_eV": null, "upper_mark_eV": -1.1}, "Th 5f": {"electrons_per_atom": 0.6, "centre_eV": -1.46, "lower_mark_eV": -4.2, "upper_mark_eV": -0.4}, "B 2p": {"electrons_per_atom": 2.3, "centre_eV": null, "lower_mark_eV": null, "upper_mark_eV": -2.6}, "S 3p": {"electrons_per_atom": 4.5, "centre_eV": -2.12, "lower_mark_eV": -4.8, "upper_mark_eV": -0.5}}, "shares_within_0.3_eV_of_the_valence_band_top_percent": {"S 3p": 91, "Th 5f": 3, "Th 6d": 2, "B 2p": 1, "the rest": 2}, "shares_within_0.3_eV_of_the_conduction_band_bottom_percent": {"Th 6d": 41, "Th 5f": 40, "S 3p": 6, "B 2p": 2, "the rest": 10}, "shares_of_the_highest_filled_state_percent": {"S 3p": 92, "Th 6d": 3, "B 2p": 2, "Th 5f": 1, "the rest": 2}, "shares_of_the_lowest_empty_state_percent": {"Th 6d": 65, "Th 5f": 10, "S 3p": 9, "B 2p": 1, "the rest": 15}}, "ground_state": {"method": "r²SCAN", "program": "our DFT code", "energy_above_hull_meV_per_atom": 15, "magnetic_order": "none"}, "notes_on_the_results": {"notes": ["Part of Th 6d lies far down, among the s bands, which pull its lower mark down to −12.2 eV, and can pull its centre too, which comes out at −3.76 eV, so neither is given as a value.", "Part of B 2p lies far down, among the s bands, which pull its lower mark down to −12.1 eV, and can pull its centre too, which comes out at −6.46 eV, so neither is given as a value.", "The highest energy at which Rb 4p holds most of the states is −10.11 eV, and the next band begins 3.50 eV above that."]}, "run_times": {"this_property": ["Our DFT code, r²SCAN single point with density of states (14 atoms, 60 k-points, 630-point k-mesh for the density of states): 44 s on 16 vCPUs (Intel Xeon)."]}}